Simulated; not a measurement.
{"formula": "HfNi5", "space_group": "F-43m", "property": "surface energy and work function", "of": {"face": "(1 0 0)", "terminations": ["Ni, with 2 Ni at 0.84 Å beneath it as cut", "2 Ni, with Hf at 0.82 Å beneath it as cut"]}, "method": {"name": "r²SCAN on a slab", "program": "dft", "known_error": "In our r²SCAN tests on four faces of Fe and Ni, work functions were 0.25 to 1.0 eV too low, and Fe's mean surface energy matched measurement; other magnets' are untested."}, "notes": ["The slab was started in the crystal's magnetic order, and no other was tried at the face.", "The surface stress is rough: in our test on one face of a metal, it went from 0.8 to 1.9 N/m with the mesh and the thickness.", "The moments are sizes, for each element's outermost atoms, however deep those lie. Each is within a sphere whose radius is about 0.4 of its atom's shortest bond, so a change in that bond at the face changes the value by that alone.", "The cut breaks 45.7 Ni–Ni (2.36 to 2.74 Å) and 27.4 Hf–Ni (2.75 to 2.87 Å) bonds per nm², for the two new faces together.", "The slab's two sides differ, so its energy and stress are their means, and any pair of numbers is in the order of the terminations.", "The slab is bare and stoichiometric. A learned potential (PET-OMat) chose its cut and starting positions, from which r²SCAN relaxed it, with its middle held. A reconstruction may have been missed, and no other thickness was tried.", "The values leave out spin–orbit coupling.", "The remaining notes are on the crystal's structure and ground state.", "r²SCAN can give a metal moments that are too large, or that the real one lacks, and can choose the wrong order."], "caution": "The crystal's structure or ground state is in some doubt; see the notes after the results.", "values": {"mean_surface_energy_J_per_m2": 2.47, "work_function_eV": [4.68, 4.61], "mean_tensile_surface_stress_averaged_over_directions_N_per_m": 1.9, "outer_atoms_move_out_from_slab_middle_A": [{"Ni": -0.38}, {"Ni": 0.01}], "moment_within_spheres_of_topmost_atoms_μB": [{"Ni": 0.76}, {"Ni": 0.49}], "their_moment_within_spheres_in_the_crystal_μB": [{"Ni": 0.64}, {"Ni": 0.3}]}, "structure": {"cell": {"a": 6.618}, "sites": [["Hf", "4a", 0, 0, 0], ["Ni", "4c", 0.25, 0.25, 0.25], ["Ni", "16e", 0.6237, 0.6237, 0.6237]], "relaxed_in": "r²SCAN", "starting_structure": "a calculated one from the Materials Project", "slab": {"atoms": 24, "thickness_A": 13.2, "surface_cell": {"a": 4.68, "b": 4.68, "gamma": 90.0}}}, "ground_state": {"method": "r²SCAN", "program": "dft", "energy_above_hull_meV_per_atom": 19, "magnetic_order": "ferromagnetic"}, "notes_on_the_results": {"notes": ["Another cut of this face gives 2.41 J/m².", "The remaining notes are on the crystal's structure and ground state.", "Learned potentials relaxed some other structures of this formula and put them higher, and DFT didn't calculate them, so one may still be lower."]}, "run_times": {"this_property": ["The learned potential PET-OMat, first guess at the structure, which DFT may not use (6 atoms): 13 s on 4 vCPUs (AMD EPYC).", "The learned potential PET-OMat, screening and relaxations of candidate slabs, 3 runs (at most 96 atoms): from 43 s (1 face) to 2.8 min (7 faces) on 16 vCPUs (AMD EPYC), summing to 4.3 min.", "r²SCAN relaxation in a fixed cell, 5 runs (spin-polarised, cell with vacuum, 4 steps): from 47 s (18 atoms, 64 k-points) to 5.8 min (60 atoms, 24 k-points) on 16 vCPUs (AMD EPYC), summing to 13 min.", "r²SCAN single point, 7 runs (spin-polarised): from 46 s (18 atoms, 144 k-points, cell with vacuum) to 7.8 min (60 atoms, 54 k-points, cell with vacuum) on 16 vCPUs (AMD EPYC), summing to 20 min.", "r²SCAN single point, 3 runs (6 atoms, spin-polarised): from 2.7 min (2,448 k-points) to 6.4 min (3,024 k-points) on 4 vCPUs (AMD EPYC), summing to 13 min.", "Together these used 11 vCPU-hours.", "These runs were for 5 cuts of its faces together."]}}